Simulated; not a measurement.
{"formula": "Sr2GaGeP", "space_group": "P2_1/m", "property": "Seebeck coefficient against doping and temperature", "of": {"carriers": "electrons"}, "method": {"name": "Boltzmann equation at a constant relaxation time, on HSE06's bands with spin–orbit coupling, as our own script fitted them to its levels and r²SCAN's", "program": "The DFT code and BoltzTraP2 26.3.1", "known_error": "In our tests on five undoped semimetals at 300 K, it had the wrong sign in two, and missed the measured coefficients by 8 to 79 μV/K, while it gave another, Fe₂VAl, a false gap of about 1 eV. In later tests with the DFT code on ScAs and WSi₂, whose bands overlap by over 1 eV, it had the right signs, and missed their small coefficients by up to 7 μV/K. In our tests on 16 doped crystals with gaps under 1 eV in r²SCAN, it missed 66 measured coefficients by 20 μV/K in the median, and nine in ten by under 70. Our checks add no k-points between the lines that a note describes, so a value can occasionally be off by several times what they show, above all where many bands cross near an edge, as in a supercell."}, "notes": ["The undoped values hang on the gap, and the coefficient above all on the assumption that electrons and holes have the same relaxation time. At 300 K they hold only for a perfect crystal, since a real one's defects can outnumber so few carriers.", "Each mass is that of one parabolic band with as many electrons and the same conductivity or Seebeck coefficient. Those are of the electrons alone, and count the undoped crystal's own among them.", "The values without an axis are for grains of all orientations side by side. In so low a symmetry the axes are the conductivity's principal ones, which are found anew at each doping and temperature.", "While one sign of carrier conducts, the coefficient depends on how the relaxation time changes with energy, and not on its length. The second set of values has scattering in proportion to the density of states, which in doped crystals missed measurements by more, nearly always falling short, and sometimes had the wrong sign.", "The highest power factor is sought among the dopings of 10¹⁷ to 10²¹ per cm³ that give the coefficient the carriers' own sign, and leave the Fermi level within 0.5 eV of the gap.", "Doping only moves the Fermi level in the static crystal's bands, which is crude at 10²¹ per cm³. Phonon drag and polarons are left out, and whether the crystal can be so doped or so heated isn't calculated."], "caution": "Some of these results are doubtful; see the notes after them.", "values": {"net_doping_per_cm3": [1e+18, 1e+19, 1e+20, 1e+21], "seebeck_coefficient_microvolt_per_K": {"300 K": [-541, -345, -163, -41], "600 K": [-35, -397, -240, -77], "900 K": [76, -81, -271, -106]}, "seebeck_coefficient_with_scattering_by_density_of_states_microvolt_per_K": {"300 K": [-483, -290, -116, -10], "600 K": [311, -186, -187, -46], "900 K": [232, 206, -160, -80]}, "seebeck_coefficient_by_axis_microvolt_per_K": {"best conducting": {"300 K": [-547, -351, -170, -52], "600 K": [75, -390, -252, -93], "900 K": [137, -10, -281, -122]}, "second": {"300 K": [-538, -342, -158, -22], "600 K": [-373, -411, -224, -45], "900 K": [-175, -304, -256, -68]}, "third": {"300 K": [-528, -332, -150, -37], "600 K": [-120, -392, -228, -64], "900 K": [-28, -127, -259, -88]}}, "conductivity_over_relaxation_time_1e18_per_ohm_m_s": {"300 K": [0.061, 0.6, 5.7, 40], "600 K": [0.19, 0.53, 4.9, 37], "900 K": [1.2, 1.2, 4.3, 34]}, "conductivity_over_relaxation_time_by_axis_1e18_per_ohm_m_s": {"best conducting": {"300 K": [0.093, 0.93, 8.9, 73], "600 K": [0.4, 0.89, 8.2, 70], "900 K": [2.8, 2.4, 7.7, 66]}, "second": {"300 K": [0.066, 0.66, 6.1, 35], "600 K": [0.12, 0.53, 4.9, 30], "900 K": [0.54, 0.7, 3.9, 25]}, "third": {"300 K": [0.023, 0.23, 2.0, 12], "600 K": [0.057, 0.18, 1.6, 11], "900 K": [0.32, 0.34, 1.4, 9.6]}}, "undoped_seebeck_coefficient_microvolt_per_K": {"300 K": 240, "600 K": 128, "900 K": 92}, "undoped_seebeck_coefficient_with_scattering_by_density_of_states_microvolt_per_K": {"300 K": 628, "600 K": 333, "900 K": 232}, "undoped_seebeck_coefficient_by_axis_microvolt_per_K": {"best conducting": {"300 K": 404, "600 K": 215, "900 K": 150}, "second": {"300 K": -369, "600 K": -219, "900 K": -150}, "third": {"300 K": 9, "600 K": -4, "900 K": -24}}, "undoped_conductivity_over_relaxation_time_1e18_per_ohm_m_s": {"300 K": 0.0018, "600 K": 0.21, "900 K": 1.2}, "undoped_conductivity_over_relaxation_time_by_axis_1e18_per_ohm_m_s": {"best conducting": {"300 K": 0.004, "600 K": 0.47, "900 K": 2.8}, "second": {"300 K": 0.00089, "600 K": 0.096, "900 K": 0.53}, "third": {"300 K": 0.00052, "600 K": 0.057, "900 K": 0.33}}, "undoped_carriers_of_each_sign_per_cm3": {"300 K": 9200000000000000.0, "600 K": 1.2e+18, "900 K": 8.6e+18}, "fermi_level_above_the_conduction_band_bottom_eV": {"300 K": [-0.1, -0.04, 0.04, 0.2], "600 K": [-0.23, -0.14, -0.01, 0.19], "900 K": [-0.27, -0.23, -0.07, 0.17]}, "conductivity_mass_in_electron_masses": {"300 K": [0.46, 0.47, 0.49, 0.7], "600 K": [0.55, 0.55, 0.57, 0.77], "900 K": [0.65, 0.65, 0.67, 0.84]}, "seebeck_mass_in_electron_masses": {"300 K": [1.5, 1.5, 1.5, 1.4], "600 K": [1.5, 1.5, 1.5, 1.3], "900 K": [1.4, 1.4, 1.4, 1.3]}, "highest_power_factor_over_relaxation_time_1e10_W_per_m_K2_s": {"300 K": 15, "600 K": 33, "900 K": 46}, "doping_at_that_power_factor_per_cm3": {"300 K": 1e+20, "600 K": 3e+20, "900 K": 4e+20}, "seebeck_coefficient_at_that_power_factor_microvolt_per_K": {"300 K": -145, "600 K": -163, "900 K": -170}, "gap_of_these_bands_eV": 0.39}, "structure": {"cell": {"a": 7.449, "b": 4.237, "c": 9.319, "beta": 107.41}, "sites": [["Sr", "2e", 0.1858, 0.25, 0.4024], ["Sr", "2e", 0.2316, 0.25, 0.9653], ["Ga", "2e", 0.5038, 0.25, 0.7346], ["Ge", "2e", 0.6855, 0.25, 0.301], ["P", "2e", 0.8239, 0.25, 0.8232]], "relaxed_in": "r²SCAN+rVV10", "starting_structure": "a calculated one, made by putting other elements into a structure from the Materials Project or the Crystallography Open Database and relaxing it with the learned potential PET-OMat"}, "ground_state": {"method": "r²SCAN+rVV10", "program": "dft", "energy_above_hull_meV_per_atom": 47, "magnetic_order": "none"}, "notes_on_the_results": {"notes": ["The bands are r²SCAN's, corrected by a fit to HSE06's own levels at 38 k-points. Near the edges the fit misses a point that is left out of it by about 3 meV, on average.", "The bands have a gap of 0.39 eV, against a gap of 0.14 eV in r²SCAN with spin–orbit coupling. HSE06 was made self-consistent on a thin k-mesh, which can widen a narrow gap by about 0.05 eV.", "Within 0.3 eV of their bottom, the conduction bands have minima at a point near k = (0.32, 0.46, −0.25) (4 valleys). Here k is in the reciprocal axes of the conventional cell. Valleys with a barrier of under 15 meV between them count as one. Where two bands cross, the interpolation can make the crossing look like a valley.", "The sums count the calculated bands' states within 1.2 eV of the band edges, with BoltzTraP2's limit on the Fermi function's argument (fd._FD_XMAX) set to 60. For the second set, our script finds the mean squared velocity at each energy in bins of 0.005 meV, on up to eight randomly shifted k-meshes.", "BoltzTraP2 interpolated the bands from 1,635 k-points that symmetry leaves distinct, and misses further points near the edges by about 1 meV. The crystal's lattice planes lie up to 8.9 Å apart, so each k-point near a band edge was put on a line of 12 across the zone, at right angles to those planes. As a check, the sums were repeated with lines of half as many, and with a Fourier series that is smoother from one line to the next, each time with other random shifts. That changes the given tables of Seebeck coefficients and conductivities by 5% or less, with a coefficient's size taken as at least 86 μV/K and at most 500.", "The undoped crystal's own electrons and holes change the coefficient by 10 μV/K or more up to 10¹⁹ per cm³ at 600 K and up to 10²⁰ at 900 K, and the second set's often at heavier doping and lower temperature too. Those values, of which some even have their sign reversed, hang on the gap, and on giving electrons and holes the same relaxation time.", "The remaining notes are on the crystal's structure and ground state.", "In r²SCAN+rVV10, a gap as narrow as this crystal's is often half the real one, or less."]}, "run_times": {"this_property": ["r²SCAN single point, 2 runs (10 atoms): 9 s (36 k-points) and 24 s (144 k-points) on 4 vCPUs (AMD EPYC).", "r²SCAN single point with band energies (10 atoms, 90 k-points, bands at 118 k-points): 14 s on 16 vCPUs (AMD EPYC).", "r²SCAN single point with band energies, 2 runs (10 atoms, 90 k-points): 14 s (bands at 10 k-points) and 20 s (bands at 36 k-points) on 4 vCPUs (AMD EPYC).", "r²SCAN+SOC single point with band energies, 8 runs (10 atoms, 72 k-points): from 17 s (bands at 6 k-points) to 57 s (bands at 100 k-points) on 16 vCPUs, summing to 5.1 min.", "Gaussian-process model of a hybrid's correction to the bands, 3 runs: 1 to 2 s each on 4 vCPUs (AMD EPYC), summing to 4 s.", "HSE06+SOC single point with band energies, 2 runs (10 atoms, 18 k-points, light settings): 68 s (bands at 12 k-points) and 1.9 min (bands at 18 k-points) on 16 vCPUs (Intel Xeon).", "r²SCAN+SOC single point with band energies, 8 runs (10 atoms, 72 k-points, bands at 136 k-points): 90 s to 3.1 min each on 16 vCPUs (Intel Xeon), summing to 15 min.", "BoltzTraP2, band interpolation and Boltzmann transport, 3 runs (10 atoms, 7 bands): from 36 s to 67 s (both of those: 1,635 irreducible k-points) on 4 vCPUs (AMD EPYC), summing to 2.6 min.", "BoltzTraP2, band interpolation and search for valleys (10 atoms, 7 bands, 553 irreducible k-points): 19 s on 4 vCPUs (AMD EPYC).", "Together these used 6.4 vCPU-hours."]}}